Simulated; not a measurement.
{"formula": "PrH2", "space_group": "Fm-3m", "property": "relaxed structure and ground state", "method": {"name": "BEEF-vdW", "program": "VASP 6.6.1", "in_general": "The crystal is relaxed with density functional theory in VASP, a plane-wave PAW code, using BEEF-vdW, a nonlocal van der Waals functional that was trained on molecules, solids and surfaces, with spin. DFT starts from a learned potential's guess (PET-MAD or PET-OMat) where that lies near the starting structure, and from the starting structure too where the guess goes far. A few collinear magnetic orders are tried wherever a moment survives, and the relaxation keeps the starting symmetry unless such an order lowers it. All this is at 0 K, for perfectly ordered crystals, without zero-point energy, spin–orbit coupling or a Hubbard U. VASP gives the energies, forces and stresses, and our own optimiser moves the atoms and the cell, with the stress corrected for the finite cutoff.", "caveats": ["Holding 4f in the core can leave false steps in formation energy against La and Lu, which keep it in the valence. We haven't measured them in BEEF-vdW. A frozen 4f shell overstates the lanthanides' contraction. In our r²SCAN tests against measured cells, insulators' volumes were typically 2% too large with Pr or Nd and 1 to 2% too small with Dy to Tm, against 0.5% too large with Y, La or Lu.", "Our PAW files hold the 4f electrons of Pr in the core, as those of a trivalent ion, so its 4f moments and levels are left out unless a method treats that shell by name."]}, "notes": ["Pr is calculated as trivalent, with its 4f electrons held in the core, so their moment and levels are left out.", "Holding 4f in the core can leave false steps in formation energy against La and Lu, which keep it in the valence. We haven't measured them in BEEF-vdW. A frozen 4f shell overstates the lanthanides' contraction. In our r²SCAN tests against measured cells, insulators' volumes were typically 2% too large with Pr or Nd and 1 to 2% too small with Dy to Tm, against 0.5% too large with Y, La or Lu."], "values": {"volume_Å3_per_atom": 14.44, "density_g_per_cm3": 5.48, "formation_energy_eV_per_atom": -0.569, "band_gap_eV": 0.0, "magnetic_order_without_4f_moments": "none"}, "structure": {"cell": {"a": 5.575}, "sites": [["Pr", "4a", 0, 0, 0], ["H", "8c", 0.25, 0.25, 0.25]], "relaxed_in": "BEEF-vdW", "starting_structure": "a measured one, of the deuterated compound, from the Crystallography Open Database", "before_relaxation": {"space_group": "Fm-3m", "cell": {"a": 5.491}, "sites": [["Pr", "4a", 0, 0, 0], ["H", "8c", 0.25, 0.25, 0.25]]}}, "measured": ["Measured at an unlisted temperature: a = 5.491 Å (Arons and Cable, Solid State Communications 55, 835, 1985; COD 1537670). That crystal had deuterium in place of hydrogen. The relaxed volume is 4.7% larger."], "notes_on_the_results": {"notes": ["Relaxed PrH₂: space group Fm-3m, 3 atoms in the primitive cell, 14.44 Å³ per atom, 5.48 g/cm³", "Neighbours: Pr has 8 H at 2.41 Å and 12 Pr at 3.94 Å [PrH₈ cube]. H has 4 Pr at 2.41 Å.", "Formation energy: −0.569 eV per atom, from double hcp Pr (space group P6_3/mmc) and H₂ molecules.", "Magnetism: no moments. Weak ones appear on a coarse mesh of k-points, but not on the finest. Pr's 4f moment is left out, since its 4f electrons are held in the core.", "Band gap (BEEF-vdW): none, so it is a metal. The density of states at the Fermi level, averaged over about 0.1 eV, is 0.28 per eV per atom."]}, "run_times": {"this_calculation": ["VASP, BEEF-vdW single point, 3 runs (3 atoms, light settings): from 8 s (5×5×5 k-mesh, spin-polarised) to 10 s (8×8×8 k-mesh, spin-polarised) on 16 vCPUs, summing to 28 s.", "The learned potential PET-OMat, finite-difference Hessian to precondition DFT's relaxation, 3 runs (3 atoms): 10 to 11 s each on 4 vCPUs (Intel Xeon), summing to 32 s.", "VASP, BEEF-vdW relaxation, 3 runs (3 atoms, spin-polarised, 3 steps): from 27 s (432 k-points) to 57 s (14×14×14 k-mesh) on 16 vCPUs, summing to 2.1 min.", "VASP, BEEF-vdW single point with band energies (3 atoms, 1,024 k-points, bands at 96 k-points): 22 s on 16 vCPUs (AMD EPYC).", "Together these used 49 vCPU-minutes."]}}